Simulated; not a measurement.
{"formula": "KAl3(SO4)2(OH)6", "space_group": "R-3m", "property": "sound speeds, the Debye temperature, and rough estimates of the thermal conductivity", "method": {"name": "Christoffel's equation for sound, starting from the crystal as relaxed in MS2", "program": "VASP 6.6.1", "run_in": "MS2", "by_quantity": ["Debye temperature, longitudinal speed of sound, transverse speed of sound: MS2, from the elastic constants"], "in_general": "The elastic constants, from strained cells in the ground state's own method, give the speeds and the Debye temperature. Cahill's model gives the conductivity of a glass, and Slack's formula a rough one for the crystal, with no scattering calculated and the anharmonicity guessed from Poisson's ratio. In our test on 51 measured crystals, with r²SCAN's elastic constants, Slack's was typically off by a factor of 2.6, either way. The ground state's own program gives the stresses. Our own scripts fit the elastic constants to them, and apply the published formulas."}, "structure": {"cell": {"a": 6.99, "c": 17.381}, "sites": [["K", "3a", 0, 0, 0], ["Al", "9d", 0.5, 0, 0.5], ["H", "18h", 0.1376, 0.8624, 0.554], ["S", "6c", 0, 0, 0.302], ["O", "6c", 0, 0, 0.3857], ["O", "18h", 0.1154, 0.8846, 0.7271], ["O", "18h", 0.126, 0.874, 0.1402]], "relaxed_in": "MS2", "starting_structure": "a measured one from the Crystallography Open Database"}, "values": {"longitudinal_sound_speed_of_a_polycrystal_in_km/s": 6.75, "shear_sound_speed_of_a_polycrystal_in_km/s": 4.24, "Debye_mean_of_the_sound_speeds_in_km/s": 4.55, "highest_sound_speed_in_any_direction_in_km/s": 8.16, "lowest_sound_speed_in_any_direction_in_km/s": 3.7, "acoustic_impedance_of_a_polycrystal_in_MRayl": 18.9, "Debye_temperature_from_the_elastic_constants_in_K": 641, "least_lattice_thermal_conductivity_at_300_K_by_Cahill's_model_in_W/(m_K)": 1.48, "lattice_thermal_conductivity_at_300_K_by_Slack's_formula_in_W/(m_K)": 7.9}, "notes_on_the_results": {"notes": ["Sound, from the elastic constants by VASP's MS2: in a polycrystal 6.75 km/s lengthwise and 4.24 in shear, from a bulk modulus of 60.6 GPa, a shear modulus of 50.4 GPa and a density of 2.81 g/cm³. Its acoustic impedance is 18.9 MRayl.", "The three waves' speeds in km/s are 8.15, 5.02 and 3.84 along a; 4.81, 3.86 and 3.86 along c. Over all directions they range from 3.70 to 8.16.", "Debye temperature: 641 K, from a mean speed of 4.55 km/s, which is over the single crystal's directions and weights the slowest waves most.", "Cahill's model gives 1.48 W/(m K) at 300 K for the conductivity that its lattice would have as a glass, which is roughly the least that it could have.", "Slack's formula gives 7.9 W/(m K) at 300 K, for 26 atoms in the primitive cell and a Grüneisen parameter of 1.19, which is only guessed from Poisson's ratio, 0.17. No scattering of phonons was calculated."]}, "run_times": {"this_calculation": ["The learned potential PET-OMat, finite-difference Hessian to precondition DFT's relaxation, 5 runs (26 atoms): 9 to 14 s each on 4 vCPUs (Intel Xeon), summing to 59 s.", "VASP, MS2 relaxation in a fixed cell for the elastic constants, 5 runs (26 atoms, 108 k-points): from 3.0 min (2 steps) to 16 min (7 steps) on 16 vCPUs, summing to 47 min.", "Together these used 13 vCPU-hours."]}}